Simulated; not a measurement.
{"formula": "Pb5Zr4TiO15", "space_group": "P1", "property": "orbital make-up of the electronic states", "method": {"name": "r²SCAN, with Löwdin's projections of the states", "program": "our DFT code", "known_error": "In our tests on 61 crystals, our DFT code and VASP agreed within 0.05 eV on a centre and 1 point on a share nine times in ten, but another choice of orbitals often changes a share by 10 to 60% of itself, and typically moves a centre by 0.1 eV, or by 0.3 for an early metal's d and 0.7 for a metal's p."}, "notes": ["Our DFT code projects the states on free atoms' orbitals, made orthogonal by Löwdin's method, and our own script averages over energy, so counts and shares are approximate.", "A shell's centre is the mean energy of the middle 80% of its filled states, over all its element's atoms, and its marks are the means around their 10% and 90% points. Its count includes its share of the bonds, so a formally empty shell has one too.", "What a shell has below the lowest energy that is counted, as in the 2s bands of N, O and F, is left out, so its count can be short.", "Energies are from the valence-band top, and states are counted down to −12 eV, or −17 for Pb 6s. A shell may have gaps between its marks, so its centre is a mean and needn't be a level. Weight in a distant band can pull a mark far out, and the centre too.", "The shares of the highest filled and the lowest empty state are means over any states that are degenerate with them. Those within 0.3 eV can differ, since a flatter band nearby can outweigh that state.", "The rest of the states lies in shells that aren't named, such as most elements' outer s, or in no orbital, as between the atoms. Most metals' empty p shells aren't projected on, so their neighbours' counts and shares take in part of that weight.", "These states are calculated without spin–orbit coupling, which would split Pb 6p.", "The remaining notes are on the crystal's structure and ground state.", "In a wide-gap oxide of Ti, V, Nb, Ta, Mo or W, the gap in r²SCAN is typically 0 to 15% below the measured edge of absorption, by our tests."], "structure": {"cell": {"a": 5.825, "b": 5.89, "c": 24.029, "alpha": 83.4, "beta": 90.34, "gamma": 59.96}, "sites": [["Pb", "1a", 0, 0, 0], ["Pb", "1a", 0.0568, 0.8181, 0.2904], ["Pb", "1a", 0.1704, 0.603, 0.5921], ["Pb", "1a", 0.2829, 0.4014, 0.898], ["Pb", "1a", 0.3825, 0.2033, 0.1925], ["Pb", "1a", 0.4654, 0.0055, 0.4911], ["Pb", "1a", 0.5763, 0.8034, 0.795], ["Pb", "1a", 0.6695, 0.6128, 0.0954], ["Pb", "1a", 0.7619, 0.404, 0.3856], ["Pb", "1a", 0.8738, 0.2029, 0.6939], ["Zr", "1a", 0.0475, 0.8492, 0.1472], ["Zr", "1a", 0.146, 0.6434, 0.4446], ["Zr", "1a", 0.252, 0.4439, 0.7493], ["Zr", "1a", 0.4387, 0.0493, 0.3431], ["Zr", "1a", 0.5507, 0.8425, 0.6476], ["Zr", "1a", 0.6589, 0.6446, 0.9517], ["Zr", "1a", 0.8461, 0.2439, 0.5459], ["Zr", "1a", 0.9531, 0.0431, 0.8506], ["Ti", "1a", 0.3514, 0.2534, 0.0488], ["Ti", "1a", 0.7457, 0.4535, 0.2441], ["O", "1a", 0.0075, 0.3999, 0.0098], ["O", "1a", 0.0494, 0.4025, 0.5046], ["O", "1a", 0.0565, 0.9001, 0.5018], ["O", "1a", 0.0794, 0.7062, 0.805], ["O", "1a", 0.1003, 0.2053, 0.2906], ["O", "1a", 0.1144, 0.1938, 0.7932], ["O", "1a", 0.1838, 0.0029, 0.6066], ["O", "1a", 0.2332, 0.0059, 0.1021], ["O", "1a", 0.236, 0.4917, 0.1025], ["O", "1a", 0.2819, 0.2985, 0.4009], ["O", "1a", 0.3147, 0.7889, 0.3877], ["O", "1a", 0.3374, 0.7839, 0.8954], ["O", "1a", 0.4074, 0.5973, 0.2025], ["O", "1a", 0.4556, 0.6014, 0.708], ["O", "1a", 0.4641, 0.0968, 0.7056], ["O", "1a", 0.4781, 0.9216, 0.0047], ["O", "1a", 0.5013, 0.4023, 0.0004], ["O", "1a", 0.5312, 0.3875, 0.4886], ["O", "1a", 0.5855, 0.2047, 0.8101], ["O", "1a", 0.6295, 0.2122, 0.2991], ["O", "1a", 0.6346, 0.6964, 0.2961], ["O", "1a", 0.6763, 0.5018, 0.603], ["O", "1a", 0.712, 0.9907, 0.5895], ["O", "1a", 0.707, 1.0014, 0.0952], ["O", "1a", 0.7881, 0.8005, 0.3994], ["O", "1a", 0.8536, 0.7967, 0.9083], ["O", "1a", 0.8512, 0.2954, 0.9095], ["O", "1a", 0.8807, 0.1157, 0.2015], ["O", "1a", 0.9049, 0.5947, 0.1955], ["O", "1a", 0.9396, 0.5856, 0.6906]], "relaxed_in": "r²SCAN", "starting_structure": "a calculated one from the Materials Project"}, "values": {"filled_shells": {"Pb 6s": {"electrons_per_atom": 1.8, "centre_eV": -5.54, "lower_mark_eV": -7.2, "upper_mark_eV": -0.7}, "Pb 6p": {"electrons_per_atom": 0.9, "centre_eV": -3.0, "lower_mark_eV": -4.3, "upper_mark_eV": -1.1}, "Zr 4d": {"electrons_per_atom": 1.8, "centre_eV": -3.36, "lower_mark_eV": -5.5, "upper_mark_eV": -1.6}, "Ti 3d": {"electrons_per_atom": 1.9, "centre_eV": -3.21, "lower_mark_eV": -4.7, "upper_mark_eV": -1.6}, "O 2p": {"electrons_per_atom": 4.9, "centre_eV": -2.3, "lower_mark_eV": -4.3, "upper_mark_eV": -0.8}}, "shares_within_0.3_eV_of_the_valence_band_top_percent": {"O 2p": 72, "Pb 6s": 21, "Pb 6p": 4, "Zr 4d": 1, "the rest": 2}, "shares_within_0.3_eV_of_the_conduction_band_bottom_percent": {"Ti 3d": 70, "Zr 4d": 13, "O 2p": 9, "Pb 6p": 6, "the rest": 2}, "shares_of_the_highest_filled_state_percent": {"O 2p": 72, "Pb 6s": 22, "Pb 6p": 3, "the rest": 2}, "shares_of_the_lowest_empty_state_percent": {"Ti 3d": 71, "Zr 4d": 17, "O 2p": 7, "Pb 6p": 4, "the rest": 1}}, "ground_state": {"method": "r²SCAN", "program": "our DFT code", "energy_above_hull_meV_per_atom": 35, "magnetic_order": "none"}, "run_times": {"this_property": ["Our DFT code, r²SCAN single point with density of states (50 atoms, 75 k-points, 363-point k-mesh for the density of states): 22 min on 16 vCPUs (AMD EPYC)."]}}